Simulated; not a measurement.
{"material": "amorphous Si₂N₂O", "defect": "Hf in place of Si", "method": "These results are calculated by density functional theory, in the hybrid HSE06 unless a key names another functional. The film is modelled by 6 periodic cells, with no surface, which were chosen from 32 for a low energy, a wide gap and few dangling bonds. First the learned potential PET-MAD-S 1.6 quenched 1 from the melt at about 60 K/ps, with springs to keep hot anions from pairing; learned NEP potentials quenched 5 from the melt at about 4 K/ps and a chosen density, with springs against gas molecules, and the learned PET-MAD-S 1.6 annealed those. r²SCAN then aged each by keeping whichever of over 100 local disturbances lowered it, and r²SCAN+rVV10 relaxed it to zero stress. Plain r²SCAN then relaxed its atoms once more. Each site is a random Si atom of a cell. The film only relaxes about the defect, and isn't melted or annealed with it, so an impurity that was there during growth may be bonded otherwise. Our plane-wave PAW DFT code relaxed each charge at fixed volume and spin, first in r²SCAN (500 eV) from distorted starts and from the neighbouring charges' structures, and then in HSE06 (450 eV) from the best of those, at the k-point (¼, ¼, ¼), with Γ too for the band edges. Spin–orbit coupling and zero-point motion are left out. Charged cells have Kumagai and Oba's correction, and vertical levels that of Gake et al., both in our own code, with the film's dielectric constants from perturbation theory in r²SCAN, at Γ in one to three of its cells.", "known_error": "In our tests, mostly on vacancies, H and main-group guests in oxides and nitrides, a site's thermodynamic level in HSE06 moved by 0.05 eV in VASP at the same structures (root mean square), by 0.2 in a cell four times as large, and by 0.2 with 60% more starts, which moved a mean of six sites by 0.1. Most hardly moved, and a few by 1 eV or more. Those starts moved HSE06's vertical levels by 0.4 eV, and formation energies in both HSE06 and r²SCAN by 0.2, apart from two sites in Si₃N₄. Where we compared them, HSE06's gaps of such cells lay from about 1.5 eV under measured ones (SiO₂ and AlN) to about 1 over (Nb₂O₅), so whether a level near an edge is in a real film's gap isn't settled.", "check_against_measurements": "We found no measured level of an identified defect in an amorphous nitride. In HSE06, eleven vertical levels in amorphous oxides were 0.9 eV from measured absorption, photoemission and detrapping energies (root mean square), which misses our bar of 0.6, though an absorption also has the attraction that these leave out. The error in a change was 1.2 eV, against 2.1 for predicting none. HSE06's thermodynamic levels in two silicate glasses failed against redox potentials in melts: under 80% of pairs were in order, and changes were worse than predicting none. A melt compensates each charge and these cells don't, and the errors follow the defect's charge, by about 1 eV for each unit.", "definitions": "A level is the Fermi level at which two relaxed charges are equal in energy, whatever barrier lies between them. A vertical level keeps the atoms of its first charge, and has no attraction between electron and hole. Each method's edges are its own highest filled and lowest empty levels of the same cell with nothing added. They can be tail states, and they and the film's own traps can lie on the miscoordinated atoms that a fast quench leaves. U is the level at which a charge gains an electron less that at which it loses one. It is given only at sites where every carrier is on or beside the defect, and the spin on the Hf changes in both steps with no bond between anions made or broken, so its mean needn't be the difference of the mean levels. A carrier counts as spread if under about half of it lies in a sphere of 15 atoms' volume. So small a cell can't hold a shallow, hydrogen-like state. A state with no unpaired electron is spin-restricted. Each method has its own state of each charge, which is the lowest that it found, except that one with a spread carrier has to be 0.7 eV lower to count, and one with a carrier trapped elsewhere 0.5 eV. Charges that weren't tried can be lower, as the film itself can trap further carriers. A bond is any contact within 0.45 Å of the covalent radii's sum that no third atom bridges at over 80°. Formation energies have the Fermi level at the method's own valence edge, and exchange atoms with hcp Hf and Si. They leave out what the glass itself gained, where undoing the defect shows a gain. If the Hf held all the change, its formal valence would be the charge plus 4. An atom's spin or share is that in its Voronoi cell.", "charges_tried": ["+1", "0", "−1"], "site": "3 of 6", "place_angstrom": [7.17, 0.12, 0.64], "bonds_of_the_Si_that_was_there_in_r2scan": "O at 1.59, O at 1.60, O at 1.64, N at 1.73 Å", "the_host_cells_atoms_by_number_of_bonds_in_r2scan": {"N": {"2": 1, "3": 42, "4": 1}, "O": {"2": 22}, "Si": {"4": 44}}, "structure_before_relaxing_made_from_the_r2scan_host": {"lattice_angstrom": [[10.882, 0.043, 0.028], [0.043, 10.531, -0.112], [0.028, -0.112, 10.928]], "positions_angstrom": {"N1": [3.54, 1.75, 7.59], "N2": [4.37, 1.35, 4.31], "N3": [6.91, 5.54, 5.62], "N4": [8.77, 7.48, 9.7], "N5": [7.25, 0.51, 3.97], "N6": [9.35, 7.92, 1.51], "N7": [2.83, 6.59, 3.69], "N8": [6.58, 8.0, 3.61], "N9": [4.87, 3.47, 5.88], "N10": [1.33, 0.74, 10.61], "N11": [2.66, 8.43, 6.0], "N12": [3.5, 10.51, 1.54], "N13": [9.22, 5.3, 0.28], "N14": [0.47, 10.29, 5.78], "N15": [8.69, 10.05, 10.65], "N16": [6.85, 6.48, 1.31], "N17": [10.92, 7.11, 3.71], "N18": [3.89, 5.09, 1.37], "N19": [2.04, 6.16, 10.32], "N20": [1.95, 9.88, 8.11], "N21": [6.34, 1.31, 6.62], "N22": [5.47, 5.63, 9.98], "N23": [1.88, 7.98, 1.6], "N24": [10.77, 5.55, 8.6], "N25": [2.93, 4.0, 3.85], "N26": [4.69, 7.68, 1.34], "N27": [8.09, 1.67, 8.77], "N28": [4.8, 7.43, 5.56], "N29": [6.72, 2.89, 4.08], "N30": [7.58, 9.65, 8.17], "N31": [2.05, 2.85, 5.73], "N32": [10.25, -0.04, 8.55], "N33": [5.35, 5.42, 3.75], "N34": [8.02, 5.11, 8.52], "N35": [9.54, 5.86, 6.01], "N36": [0.86, 2.49, 1.92], "N37": [0.3, 8.65, 10.29], "N38": [3.69, 9.12, 3.49], "N39": [1.55, 3.73, 10.6], "N40": [7.3, 3.44, 10.73], "N41": [10.88, 4.27, 4.09], "N42": [4.73, 9.72, 7.41], "N43": [5.84, 3.13, 8.7], "N44": [8.96, 3.05, 2.29], "O45": [6.29, 0.71, 10.39], "O46": [0.34, 7.77, 7.07], "O47": [1.95, 0.72, 3.89], "O48": [6.03, 8.27, 9.91], "O49": [2.86, 8.91, 10.51], "O50": [10.34, 1.63, 4.09], "O51": [3.95, 7.26, 8.25], "O52": [1.28, 5.48, 6.0], "O53": [9.19, 1.22, 6.46], "O54": [0.64, 2.01, 7.7], "O55": [7.22, 1.41, 1.57], "O56": [8.78, 5.78, 3.1], "O57": [8.95, 8.87, 4.18], "O58": [8.04, 3.49, 6.53], "O59": [10.03, 2.57, 10.71], "O60": [1.28, 5.42, 1.89], "O61": [6.84, 9.31, 5.75], "O62": [6.55, 7.17, 7.9], "O63": [6.74, 9.43, 1.44], "O64": [3.84, 0.51, 9.84], "O65": [0.08, 9.72, 2.98], "O66": [2.2, 4.15, 8.12], "Si67": [9.97, 5.73, 4.25], "Si68": [1.35, 4.88, 9.32], "Si69": [1.69, 7.78, 10.83], "Si70": [1.44, 6.79, 2.74], "Si71": [4.1, 8.18, 6.9], "Si72": [7.39, 8.16, 8.93], "Si73": [6.05, 1.45, 4.75], "Si74": [6.26, 7.97, 1.94], "Si75": [8.14, 5.13, 6.73], "Si76": [8.88, 3.58, 0.58], "Si77": [2.27, 5.05, 0.65], "Si78": [10.57, 2.9, 3.01], "Si79": [2.83, 0.15, 0.1], "Si80": [5.19, 6.1, 0.76], "Si81": [2.08, 2.7, 7.38], "Si82": [3.43, 8.73, 1.81], "Si83": [6.05, 4.27, 4.82], "Si84": [6.04, 6.73, 4.68], "Si85": [7.97, 2.02, 7.12], "Si86": [0.76, 10.09, 9.39], "Si87": [3.78, 5.25, 3.12], "Si88": [1.28, 9.05, 6.69], "Si89": [0.08, 6.16, 6.92], "Si90": [3.43, 7.88, 4.6], "Si91": [3.47, 0.17, 8.29], "Si92": [5.33, 7.04, 9.05], "Si93": [7.73, 2.02, 2.98], "Si94": [10.62, 0.82, 7.11], "Si95": [6.78, 2.12, 9.77], "Si96": [1.5, 4.24, 4.89], "Si97": [6.36, 10.09, 7.05], "Si98": [6.67, 4.49, 9.46], "Si99": [3.39, 0.25, 3.37], "Si100": [0.43, 0.3, 4.22], "Si101": [3.54, 2.79, 4.89], "Si102": [10.03, 8.44, 3.06], "Si103": [8.55, 6.32, 1.54], "Si104": [0.7, 2.42, 0.31], "Si105": [5.05, 2.54, 7.3], "Si106": [9.27, 5.8, 9.52], "Si107": [8.68, 0.1, 9.11], "Si108": [9.56, 8.53, 10.86], "Si109": [7.42, 9.37, 4.25], "Hf110": [7.17, 0.12, 0.64]}}, "gap_in_hse06_ev": 4.23, "gap_in_r2scan_ev": 3.28, "levels": [{"charges": "+1/0", "above_valence_edge_in_hse06_ev": 0.39, "below_conduction_edge_in_hse06_ev": 3.85, "above_valence_edge_in_r2scan_ev": -0.2, "notes_on_hse06": ["Here a carrier lies mainly on the film's atoms beyond the defect's first neighbours at charge +1, in a trap that the film has anyway or that the defect made."]}, {"charges": "0/−1", "above_valence_edge_in_hse06_ev": 3.2, "below_conduction_edge_in_hse06_ev": 1.04, "above_valence_edge_in_r2scan_ev": 2.4}], "vertical_levels": [{"from_charge": "0", "to_charge": "−1", "above_valence_edge_in_hse06_ev": 4.68, "below_conduction_edge_in_hse06_ev": -0.45, "notes_on_hse06": ["Here it lies within the conduction band."]}, {"from_charge": "−1", "to_charge": "0", "above_valence_edge_in_hse06_ev": 0.98, "below_conduction_edge_in_hse06_ev": 3.26}], "states_in_hse06": [{"charge": "+1", "unpaired_electrons": 1, "carriers": "some trapped elsewhere in the film", "lowest_of_the_charges_tried_at_fermi_levels": "below 0.39 eV", "formation_energy_in_r2scan_ev": -0.64, "correction_included_in_hse06_ev": 0.59, "bonds_of_the_added_Hf": "O at 1.95, O at 1.96, O at 1.97, N at 2.12, O at 2.30 Å", "atoms_with_most_spin": [{"atom": "N36", "spin": 0.84, "from_the_added_atom_angstrom": 6.0, "bonds": "Si at 1.71, Si at 1.72 Å"}], "unpaired_electrons_tried_in_either_method": [1], "starts": {"HSE06": 3, "r²SCAN": 14}, "largest_force_ev_per_angstrom": 0.018, "relaxed_positions_of_atoms_that_moved_over_0.15_angstrom": {"N8": [6.59, 7.85, 3.8], "N27": [8.2, 1.75, 8.7], "N43": [5.91, 3.32, 8.54], "N44": [8.86, 2.92, 2.18], "O45": [6.09, 0.9, 9.87], "O48": [6.13, 8.45, 9.98], "O51": [3.96, 7.4, 8.39], "O55": [6.72, 1.5, 1.5], "O58": [8.19, 3.49, 6.47], "O61": [6.75, 9.43, 5.66], "O63": [7.01, 9.21, 1.87], "Si74": [6.32, 7.79, 2.16], "Si78": [10.4, 2.88, 3.04], "Si84": [5.99, 6.67, 4.84], "Si92": [5.36, 7.18, 9.15], "Si93": [7.5, 1.99, 2.83], "Si95": [6.83, 2.25, 9.57], "Hf110": [6.54, -0.14, 0.48]}}, {"charge": "0", "unpaired_electrons": 0, "lowest_of_the_charges_tried_at_fermi_levels": "above 0.39 eV and below 3.20 eV", "formation_energy_in_r2scan_ev": -0.84, "bonds_of_the_added_Hf": "O at 1.94, O at 1.96, O at 1.97, N at 2.12, O at 2.32 Å", "unpaired_electrons_tried_in_either_method": [0], "starts": {"HSE06": 1, "r²SCAN": 8}, "largest_force_ev_per_angstrom": 0.024, "relaxed_positions_of_atoms_that_moved_over_0.15_angstrom": {"N8": [6.58, 7.85, 3.8], "N15": [8.57, 9.99, 10.57], "N27": [8.2, 1.75, 8.71], "N43": [5.92, 3.32, 8.55], "N44": [8.86, 2.92, 2.19], "O45": [6.1, 0.91, 9.87], "O48": [6.12, 8.45, 9.99], "O51": [3.96, 7.4, 8.39], "O55": [6.71, 1.51, 1.53], "O58": [8.19, 3.49, 6.47], "O61": [6.76, 9.42, 5.67], "O63": [7.0, 9.21, 1.86], "Si74": [6.31, 7.79, 2.16], "Si84": [5.99, 6.67, 4.84], "Si92": [5.36, 7.19, 9.15], "Si93": [7.52, 2.0, 2.84], "Si95": [6.84, 2.27, 9.57], "Hf110": [6.52, -0.12, 0.49]}}, {"charge": "−1", "unpaired_electrons": 1, "carriers": "on or beside the defect", "lowest_of_the_charges_tried_at_fermi_levels": "above 3.20 eV", "formation_energy_in_r2scan_ev": 1.56, "correction_included_in_hse06_ev": 0.0, "bonds_of_the_added_Hf": "O at 1.90, O at 2.00, O at 2.06, N at 2.21, N at 2.47 Å", "atoms_with_most_spin": [{"atom": "Si93", "spin": 0.35, "from_the_added_atom_angstrom": 2.7, "bonds": "O at 1.59, N at 1.70, N at 1.72 Å"}, {"atom": "Hf110", "spin": 0.27}, {"atom": "N44", "spin": 0.11, "from_the_added_atom_angstrom": 3.6, "bonds": "Si at 1.70, Si at 1.76, Si at 1.81 Å"}], "other_minima": [{"uncorrected_energy_over_this_in_hse06_ev": -0.44, "unpaired_electrons": 1, "carriers": "some trapped elsewhere in the film"}], "unpaired_electrons_tried_in_either_method": [1], "starts": {"HSE06": 2, "r²SCAN": 8}, "largest_force_ev_per_angstrom": 0.021, "relaxed_positions_of_atoms_that_moved_over_0.15_angstrom": {"N5": [6.79, 0.16, 3.72], "N8": [6.56, 7.78, 3.72], "N13": [9.31, 5.41, 0.2], "N15": [8.81, 10.16, 10.76], "N16": [6.85, 6.3, 1.36], "N29": [6.88, 2.84, 4.3], "N30": [7.53, 9.72, 8.29], "N40": [7.41, 3.54, 10.61], "N44": [8.98, 3.32, 2.14], "O45": [6.32, 0.9, 10.5], "O55": [6.39, 2.25, 1.8], "O58": [8.18, 3.49, 6.6], "O61": [6.93, 9.23, 5.84], "O63": [6.91, 9.07, 1.5], "Si73": [6.04, 1.34, 4.63], "Si74": [6.26, 7.75, 2.06], "Si76": [8.96, 3.72, 0.42], "Si84": [5.98, 6.6, 4.78], "Si93": [7.61, 2.54, 2.78], "Si109": [7.29, 9.23, 4.27], "Hf110": [7.11, 0.4, 1.28]}}]}